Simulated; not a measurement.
{"formula": "PaOBr", "space_group": "P2/m", "property": "magnetic ground state among collinear orders", "method": {"name": "r²SCAN+rVV10", "program": "dft", "known_error": "On compounds of Ce, Yb and the actinides in our tests, it told rightly whether a magnet has a net moment or is an antiferromagnet in 29 of 41, and gave moments to 30 of 43 that have no magnetic order. Its competing phases and elements may have used any of our builds. Put on one zero, their energies agreed within 0.13 meV per atom in nine of ten, but about one magnetic run in fifty ended in another state."}, "notes": ["The moments are spins alone, and a site's is that within a sphere whose radius is about 0.4 of its atom's shortest bond.", "A label such as Pa1 counts that element's sites, in the structure's order.", "Few compounds of Pa have been made, so a missing competing phase is likelier than usual.", "A partly filled 5f shell has several states in r²SCAN, and a calculation can end in one that is up to 0.1 eV per atom above the lowest, with another gap and another ranking of the magnetic orders. An order of the 5f electrons can distort a crystal far more here than it really does: in our tests it strained a cubic one by 3.5%.", "The moments on protactinium are the spins alone, without the orbital moment, which opposes the spin and is usually as large or larger. The real moments on protactinium, and their order, may be quite different, or they may vanish.", "This is the lowest state found from 15 collinear starts.", "r²SCAN puts the filled 5f levels of protactinium too high and the empty ones too low, so the real gap may be much wider than r²SCAN's, as it was by 1.5 to 2 eV in our tests of three dioxides."], "caution": "Some of these results are doubtful; see the notes after them.", "structure": {"cell": {"a": 6.799, "b": 3.928, "c": 10.237, "beta": 103.32}, "sites": [["Pa", "2m", 0.1194, 0, 0.3638], ["Pa", "2n", 0.3713, 0.5, 0.636], ["O", "2m", 0.2027, 0, 0.6076], ["O", "2n", 0.3071, 0.5, 0.3995], ["Br", "2m", 0.385, 0, 0.1578], ["Br", "2n", 0.1119, 0.5, 0.8462]], "relaxed_in": "r²SCAN+rVV10", "starting_structure": "a calculated one from the Alexandria database"}, "values": {"magnetic_order": "antiferromagnetic", "kind_of_order_is_decided_in_this_method": null, "net_moment_μB_per_formula_unit": 0.0, "site_moments_μB": {"Pa1": [0.81, -0.81], "Pa2": [0.72, -0.72]}, "with_spin_orbit": {"sizes_of_spin_moments_μB": {"Pa": {"from": 0.62, "to": 0.73}}}, "without_it_on_the_same_k_points": {"sizes_of_spin_moments_μB": {"Pa": 0.76}}, "list_of_orders": null}, "ground_state": {"method": "r²SCAN+rVV10", "program": "dft", "energy_above_hull_meV_per_atom": 11}, "notes_on_the_results": {"notes": ["The values with spin–orbit coupling rest on a further run, with no atom moved and the spins started at 22° to c. All the others leave it out.", "The crystal's relaxation moved far from the starting structure.", "The crystal's relaxation began in space group C2/m with 6 atoms in the primitive cell, and didn't keep that symmetry.", "Learned potentials relaxed some other structures of this formula and put them higher, and DFT didn't calculate them, so one may still be lower.", "Spins are parallel out to 3.53 Å, and opposed in all of the Pa2–Pa2 pairs at 3.61 Å and in none of the Pa1–Pa2 pairs at 3.87 Å. The spins form (1 0 −1) layers 3.2 Å apart, two up and two down.", "The runs that ranked the magnetic orders may have filled the f orbitals differently, so their differences in energy aren't given. Another order may be as low or lower, so the one that is given isn't established.", "This order ends lower than in rougher runs, after a relaxation that shifts atoms by up to 0.06 Å.", "The starting and relaxed structures are both distorted forms of one more symmetric crystal, but about different axes of it. The given structure, and any values by direction, are those of one domain of that distortion. A mixture of domains, or warmth, could average the distortion out."]}}